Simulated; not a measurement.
{"series": "Ions by the loss of AsH3 from B(AsH3)X2, in the gas", "what_changes": "the ligand X", "about": "These values are gathered from the members' own records, and the series may have further members that aren't given here. A pair of members is compared in the methods that have both. The methods disagree on it if two put it in opposite orders, each by more than any stated margin, and it's otherwise too close to tell if one is within that margin. Signs are counted likewise. A percentage is null where the mean size is within the margin. Agreement between methods doesn't show that they're right.", "quantities": [{"quantity": "the threshold at 0 K of dissociative ionisation, in eV", "methods_and_checks": ["A threshold is the least energy that an electron has to bring for the parts at rest, with no barrier or resonance calculated, and a negative one means that the step gives out energy. Single points in PySCF, in a triple-zeta basis with diffuse functions (quadruple zeta for CCSD(T)), on ωB97X-D3(BJ) structures, with a shared spin–orbit shift and, unless the value is vertical, zero-point energy. A member may never have been made. Each ion has the lowest form that any start reached. Other isomers weren't searched for, and may lie lower. The check that follows covers only the members that are marked as within it. On 16 measured thresholds of dissociative ionisation (of halomethanes, three hydrides and three carbonyls), ωB97M-V is off by a mean of 0.25 eV (2.1%), which passes the limit of 3% that was set beforehand, as do its trends."], "members": [{"member": "e⁻ + BH2(AsH3) → BH2⁺ + AsH3 + 2 e⁻ (X = H)", "ωB97M-V": 9.19, "PBE0-D3(BJ)": 9.67, "r²SCAN-D4": 9.76, "B2GP-PLYP-D3(BJ)": 9.23, "CCSD(T)": 9.25}, {"member": "e⁻ + BMe2(AsH3) → BMe2⁺ + AsH3 + 2 e⁻ (X = Me)", "ωB97M-V": 6.29, "PBE0-D3(BJ)": 6.7, "r²SCAN-D4": 6.66, "B2GP-PLYP-D3(BJ)": 6.46, "CCSD(T)": 6.53}, {"member": "e⁻ + BCl2(AsH3) → BCl2⁺ + AsH3 + 2 e⁻ (X = Cl)", "ωB97M-V": 7.58, "PBE0-D3(BJ)": 8.01, "r²SCAN-D4": 7.94, "B2GP-PLYP-D3(BJ)": 7.73, "CCSD(T)": 7.71}], "agreement": {"margin": 0.05, "all methods": {"on_each_member's_sign": {"agree": 3, "disagree": 0}, "on_each_pair's_order": {"agree": 3, "disagree": 0}}, "PBE0-D3(BJ) against ωB97M-V": {"on_each_member's_sign": {"agree": 3, "disagree": 0}, "on_each_pair's_order": {"agree": 3, "disagree": 0}, "mean_difference": 0.44, "mean_absolute_difference_as_percent_of_the_mean_size": 5.7, "mean_absolute_difference_in_changes_between_members_as_percent_of_their_mean_size": 2.4}, "r²SCAN-D4 against ωB97M-V": {"on_each_member's_sign": {"agree": 3, "disagree": 0}, "on_each_pair's_order": {"agree": 3, "disagree": 0}, "mean_difference": 0.433, "mean_absolute_difference_as_percent_of_the_mean_size": 5.6, "mean_absolute_difference_in_changes_between_members_as_percent_of_their_mean_size": 7.2}, "B2GP-PLYP-D3(BJ) against ωB97M-V": {"on_each_member's_sign": {"agree": 3, "disagree": 0}, "on_each_pair's_order": {"agree": 3, "disagree": 0}, "mean_difference": 0.12, "mean_absolute_difference_as_percent_of_the_mean_size": 1.6, "mean_absolute_difference_in_changes_between_members_as_percent_of_their_mean_size": 4.5}, "CCSD(T) against ωB97M-V": {"on_each_member's_sign": {"agree": 3, "disagree": 0}, "on_each_pair's_order": {"agree": 3, "disagree": 0}, "mean_difference": 0.143, "mean_absolute_difference_as_percent_of_the_mean_size": 1.9, "mean_absolute_difference_in_changes_between_members_as_percent_of_their_mean_size": 6.2}}}, {"quantity": "the threshold at 0 K of dissociative attachment, with the electron on what remains, in eV", "methods_and_checks": ["A threshold is the least energy that an electron has to bring for the parts at rest, with no barrier or resonance calculated, and a negative one means that the step gives out energy. Single points in PySCF, in a triple-zeta basis with diffuse functions (quadruple zeta for CCSD(T)), on ωB97X-D3(BJ) structures, with a shared spin–orbit shift and, unless the value is vertical, zero-point energy. A member may never have been made. Each ion has the lowest form that any start reached. Other isomers weren't searched for, and may lie lower. Thresholds of attachment aren't checked against measurements."], "members": [{"member": "e⁻ + BH2(AsH3) → BH2⁻ + AsH3 (X = H)", "note": "The singlet of BH2⁻ lies too close to its triplet to be sure of its spin.", "ωB97M-V": 0.76, "PBE0-D3(BJ)": 0.84, "r²SCAN-D4": 0.73, "B2GP-PLYP-D3(BJ)": 0.87, "CCSD(T)": 0.78}, {"member": "e⁻ + BMe2(AsH3) → BMe2⁻ + AsH3 (X = Me)", "ωB97M-V": 0.37, "PBE0-D3(BJ)": 0.73, "r²SCAN-D4": 0.7, "B2GP-PLYP-D3(BJ)": 0.51, "CCSD(T)": 0.3}, {"member": "e⁻ + BCl2(AsH3) → BCl2⁻ + AsH3 (X = Cl)", "ωB97M-V": -1.05, "PBE0-D3(BJ)": -0.6, "r²SCAN-D4": -0.63, "B2GP-PLYP-D3(BJ)": -0.8, "CCSD(T)": -1.07}], "agreement": {"margin": 0.05, "all methods": {"on_each_member's_sign": {"agree": 3, "disagree": 0}, "on_each_pair's_order": {"agree": 2, "disagree": 0, "too_close_to_tell": 1}}, "PBE0-D3(BJ) against ωB97M-V": {"on_each_member's_sign": {"agree": 3, "disagree": 0}, "on_each_pair's_order": {"agree": 3, "disagree": 0}, "mean_difference": 0.297, "mean_absolute_difference_as_percent_of_the_mean_size": 40.8, "mean_absolute_difference_in_changes_between_members_as_percent_of_their_mean_size": 20.4}, "r²SCAN-D4 against ωB97M-V": {"on_each_member's_sign": {"agree": 3, "disagree": 0}, "on_each_pair's_order": {"agree": 2, "disagree": 0, "too_close_to_tell": 1}, "mean_difference": 0.24, "mean_absolute_difference_as_percent_of_the_mean_size": 35.8, "mean_absolute_difference_in_changes_between_members_as_percent_of_their_mean_size": 24.9}, "B2GP-PLYP-D3(BJ) against ωB97M-V": {"on_each_member's_sign": {"agree": 3, "disagree": 0}, "on_each_pair's_order": {"agree": 3, "disagree": 0}, "mean_difference": 0.167, "mean_absolute_difference_as_percent_of_the_mean_size": 22.9, "mean_absolute_difference_in_changes_between_members_as_percent_of_their_mean_size": 7.7}, "CCSD(T) against ωB97M-V": {"on_each_member's_sign": {"agree": 3, "disagree": 0}, "on_each_pair's_order": {"agree": 3, "disagree": 0}, "mean_difference": -0.0233, "mean_absolute_difference_as_percent_of_the_mean_size": 5.0, "mean_absolute_difference_in_changes_between_members_as_percent_of_their_mean_size": 5.0}}}]}